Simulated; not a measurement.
{"formula": "RbBr", "space_group": "Fm-3m", "property": "relaxed structure and ground state", "method": {"name": "vdW-DF2", "program": "VASP 6.6.1", "in_general": "The crystal is relaxed with density functional theory in VASP, a plane-wave PAW code, using vdW-DF2, a nonlocal van der Waals functional, with spin. DFT starts from a learned potential's guess (PET-MAD or PET-OMat) where that lies near the starting structure, and from the starting structure too where the guess goes far. A few collinear magnetic orders are tried wherever a moment survives, and the relaxation keeps the starting symmetry unless such an order lowers it. All this is at 0 K, for perfectly ordered crystals, without zero-point energy, spin–orbit coupling or a Hubbard U. VASP gives the energies, forces and stresses, and our own optimiser moves the atoms and the cell, with the stress corrected for the finite cutoff."}, "structure": {"cell": {"a": 7.005}, "sites": [["Rb", "4a", 0, 0, 0], ["Br", "4b", 0.5, 0.5, 0.5]], "relaxed_in": "vdW-DF2", "starting_structure": "a measured one from the Crystallography Open Database", "before_relaxation": {"space_group": "Fm-3m", "cell": {"a": 6.877}, "sites": [["Rb", "4a", 0, 0, 0], ["Br", "4b", 0.5, 0.5, 0.5]]}}, "values": {"volume_Å3_per_atom": 42.97, "density_g_per_cm3": 3.2, "formation_energy_eV_per_atom": -1.899, "band_gap_eV": 3.78, "least_direct_gap_eV": 3.78, "magnetic_order": "none"}, "measured": ["Measured at an unlisted temperature: a = 6.877 Å (source paper unknown; COD 9009737). That cell is probably in the old kX units, and so may be 0.2% too short. The relaxed volume is 5.7% larger.", "That cell is probably in kX units, and so 0.2% too short, which makes its volume 0.6% too small."], "notes_on_the_results": {"notes": ["Relaxed RbBr: space group Fm-3m, 2 atoms in the primitive cell, 42.97 Å³ per atom, 3.20 g/cm³", "Neighbours: Rb has 6 Br at 3.50 Å [RbBr₆ octahedron]. Br has 6 Rb at 3.50 Å.", "Formation energy: −1.899 eV per atom, from bcc Rb (space group Im-3m) and solid Br₂ (space group Cmce).", "Magnetism: no moments survive from a start with parallel spins.", "Band gap (vdW-DF2): 3.78 eV, direct, at Γ."]}, "run_times": {"this_calculation": ["VASP, vdW-DF2 single point (2 atoms, 4×4×4 k-mesh, spin-polarised, light settings): 21 s on 16 vCPUs (AMD EPYC).", "The learned potential PET-OMat, finite-difference Hessian to precondition DFT's relaxation, 2 runs (2 atoms): 9 s each on 4 vCPUs (AMD EPYC).", "VASP, vdW-DF2 relaxation, 2 runs (2 atoms): 47 s (6×6×6 k-mesh, 3 steps) and 64 s (4×4×4 k-mesh, 4 steps) on 16 vCPUs (AMD EPYC).", "VASP, vdW-DF2 single point with band energies (2 atoms, 5×5×5 k-mesh, bands at 49 k-points): 20 s on 16 vCPUs (AMD EPYC).", "Together these used 42 vCPU-minutes."]}}